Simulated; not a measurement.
{"formula": "Rb2LiNp3O12", "space_group": "R-3m", "property": "Bader charges", "method": {"name": "r²SCAN, with Bader's analysis of the density", "program": "our DFT code", "known_error": "In our tests on over 100 crystals, our DFT code's and VASP's mean charges of an element differed by 0.01 e in the median, and by about 0.3 e at most, in perchlorates, where our DFT code's match a calculation with all the electrons."}, "notes": ["Sites are numbered by element in the order of the structure's list, and are given only where an element's atoms differ by 0.05 e or more.", "A Bader charge is not an oxidation state: in a salt it's usually smaller, and in an alloy it also counts how the atoms share the space.", "Our own script averages the atoms' charges, and gives any maximum of the density on a bond between two like atoms of a non-metal or metalloid to those atoms.", "The values leave out spin–orbit coupling.", "The remaining notes are on the crystal's structure and ground state.", "Where empty 5f levels set the gap, that in r²SCAN can be far narrower than a hybrid functional's, and we haven't tested it against measurement.", "With spin–orbit coupling a gap in r²SCAN is usually too narrow, so it needn't be nearer the real one than the gap without."], "values": {"mean_charges_e": {"Rb": 0.93, "Li": 0.92, "Np": 2.97, "O": -0.97}, "charges_of_unlike_sites_e": {"O1": -1.05, "O2": -0.9}, "mean_basin_volumes_Å3": {"Rb": 31.2, "Li": 3.0, "Np": 13.4, "O": 16.6}}, "structure": {"cell": {"a": 7.872, "c": 17.176}, "sites": [["Rb", "6c", 0, 0, 0.376], ["Li", "3a", 0, 0, 0], ["Np", "9d", 0.5, 0, 0.5], ["O", "18h", 0.1302, 0.8698, 0.1936], ["O", "18h", 0.1279, 0.8721, 0.9341]], "relaxed_in": "r²SCAN", "starting_structure": "a calculated one from the Alexandria database"}, "ground_state": {"method": "r²SCAN", "program": "our DFT code", "energy_above_hull_meV_per_atom": 53, "magnetic_order": "none"}, "run_times": {"this_property": ["Our DFT code, r²SCAN single point with Bader charges (18 atoms, 5×5×5 k-mesh): 31 s on 4 vCPUs (Intel Xeon)."]}}